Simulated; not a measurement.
{"series": "Permittivity and gap: rutile TiO₂ with 1 Al for Ti and 1 Ta for Ti in 8 formula units, in the lowest arrangement found, as a (110) film clamped to the lattice of an electrode", "what_changes": "the electrode", "about": "These values are gathered from the members' own records, and the series may have further members that aren't given here. A pair of members is compared in the methods that have both. The methods disagree on it if two put it in opposite orders, each by more than any stated margin, and it's otherwise too close to tell if one is within that margin. Signs are counted likewise. A percentage is null where the mean size is within the margin. Agreement between methods doesn't show that they're right.", "quantities": [{"quantity": "1000 over the static permittivity normal to the film", "methods_and_checks": ["DFT in VASP at 0 K, in small ordered cells, from structures that the learned potential PET-MAD proposed. Each functional has its own relaxations. A ferroelectric cell's permittivity is that of one frozen domain. So a dopant or strain that makes it more polar can lower it here, and yet raise it at room temperature, by bringing the Curie point nearer. No such permittivity has a check against measurements. Of the checks against measurements that bear on such cells, r²SCAN+rVV10 passed 1 and missed 4, as the members' records say. It missed the check of changes with doping and alloying. A doped cell is one arrangement in one shape of cell, either of which can decide the sign of a change. Undoped rutile TiO₂ is much too soft here. Its permittivity in r²SCAN+rVV10 is about 270 along a and 440 along c, against a measured 90 and 167 at room temperature, and 115 and 251 at 4 K (Samara and Peercy). So it probably turns polar too readily with strain or dopants. In PBEsol even the stress-free crystal distorts, by its vibration at (½, ½, ¼), which the real one doesn't."], "members": [{"member": "IrO₂", "note": "As the cell repeats, its added Al and Ta atoms form endless rows of sites under 4.7 Å apart. By formal charges, its ions' shifts give a polarisation in µC/cm² of 26.1 in r²SCAN+rVV10, 31.1 in PBEsol and 28.4 in the LDA. Its own record lists a doubt.", "r²SCAN+rVV10": 10.7, "LDA": 10.6}, {"member": "MoO₂", "note": "As the cell repeats, its added Al and Ta atoms form endless rows of sites under 4.7 Å apart. By formal charges, its ions' shifts give a polarisation in µC/cm² of 3 in r²SCAN+rVV10, 3.7 in PBEsol and 3.5 in the LDA. Its own record lists a doubt.", "r²SCAN+rVV10": 12.6, "LDA": 14.2}, {"member": "RuO₂", "note": "As the cell repeats, its added Al and Ta atoms form endless rows of sites under 4.7 Å apart. By formal charges, its ions' shifts give a polarisation in µC/cm² of 14.3 in r²SCAN+rVV10, 15.9 in PBEsol and 14.2 in the LDA. Its own record lists a doubt.", "r²SCAN+rVV10": 10.4, "LDA": 8.9}, {"member": "SnO₂", "note": "As the cell repeats, its added Al and Ta atoms form endless rows of sites under 4.7 Å apart. By formal charges, its ions' shifts give a polarisation in µC/cm² of 43.6 in r²SCAN+rVV10, 50.8 in PBEsol and 48.7 in the LDA. Its own record lists a doubt.", "r²SCAN+rVV10": 13.0, "LDA": 12.8}], "agreement": {"margin": 0.4, "all methods": {"on_each_member's_sign": {"agree": 4, "disagree": 0}, "on_each_pair's_order": {"agree": 2, "disagree": 3, "too_close_to_tell": 1}}, "LDA against r²SCAN+rVV10": {"on_each_member's_sign": {"agree": 4, "disagree": 0}, "on_each_pair's_order": {"agree": 4, "disagree": 0, "too_close_to_tell": 2}, "mean_difference": -0.05, "mean_absolute_difference_as_percent_of_the_mean_size": 7.3, "mean_absolute_difference_in_changes_between_members_as_percent_of_their_mean_size": 96.9}}}, {"quantity": "1000 over the mean static permittivity", "methods_and_checks": ["DFT in VASP at 0 K, in small ordered cells, from structures that the learned potential PET-MAD proposed. Each functional has its own relaxations. A ferroelectric cell's permittivity is that of one frozen domain. So a dopant or strain that makes it more polar can lower it here, and yet raise it at room temperature, by bringing the Curie point nearer. No such permittivity has a check against measurements. Of the checks against measurements that bear on such cells, r²SCAN+rVV10 passed 1 and missed 4, as the members' records say. It missed the check of changes with doping and alloying. A doped cell is one arrangement in one shape of cell, either of which can decide the sign of a change. Undoped rutile TiO₂ is much too soft here. Its permittivity in r²SCAN+rVV10 is about 270 along a and 440 along c, against a measured 90 and 167 at room temperature, and 115 and 251 at 4 K (Samara and Peercy). So it probably turns polar too readily with strain or dopants. In PBEsol even the stress-free crystal distorts, by its vibration at (½, ½, ¼), which the real one doesn't."], "members": [{"member": "IrO₂", "note": "As the cell repeats, its added Al and Ta atoms form endless rows of sites under 4.7 Å apart. By formal charges, its ions' shifts give a polarisation in µC/cm² of 26.1 in r²SCAN+rVV10, 31.1 in PBEsol and 28.4 in the LDA. Its own record lists a doubt.", "r²SCAN+rVV10": 5.5, "LDA": 6.2}, {"member": "MoO₂", "note": "As the cell repeats, its added Al and Ta atoms form endless rows of sites under 4.7 Å apart. By formal charges, its ions' shifts give a polarisation in µC/cm² of 3 in r²SCAN+rVV10, 3.7 in PBEsol and 3.5 in the LDA. Its own record lists a doubt.", "r²SCAN+rVV10": 16.7, "LDA": 16.7}, {"member": "RuO₂", "note": "As the cell repeats, its added Al and Ta atoms form endless rows of sites under 4.7 Å apart. By formal charges, its ions' shifts give a polarisation in µC/cm² of 14.3 in r²SCAN+rVV10, 15.9 in PBEsol and 14.2 in the LDA. Its own record lists a doubt.", "r²SCAN+rVV10": 8.9, "LDA": 8.4}, {"member": "SnO₂", "note": "As the cell repeats, its added Al and Ta atoms form endless rows of sites under 4.7 Å apart. By formal charges, its ions' shifts give a polarisation in µC/cm² of 43.6 in r²SCAN+rVV10, 50.8 in PBEsol and 48.7 in the LDA. Its own record lists a doubt.", "r²SCAN+rVV10": 12.0, "LDA": 12.9}], "agreement": {"margin": 0.4, "all methods": {"on_each_member's_sign": {"agree": 4, "disagree": 0}, "on_each_pair's_order": {"agree": 6, "disagree": 0}}, "LDA against r²SCAN+rVV10": {"on_each_member's_sign": {"agree": 4, "disagree": 0}, "on_each_pair's_order": {"agree": 6, "disagree": 0}, "mean_difference": 0.275, "mean_absolute_difference_as_percent_of_the_mean_size": 4.9, "mean_absolute_difference_in_changes_between_members_as_percent_of_their_mean_size": 13.4}}}, {"quantity": "the permittivity between fields of ±1 MV/cm normal to the film", "methods_and_checks": ["DFT in VASP at 0 K, in small ordered cells, from structures that the learned potential PET-MAD proposed. Each functional has its own relaxations. Of the checks against measurements that bear on such cells, r²SCAN+rVV10 passed none and missed 1, as the members' records say. A doped cell is one arrangement in one shape of cell, either of which can decide the sign of a change."], "members": [{"member": "IrO₂", "note": "As the cell repeats, its added Al and Ta atoms form endless rows of sites under 4.7 Å apart. The field switches it in r²SCAN+rVV10 and the LDA. Its own record lists a doubt.", "r²SCAN+rVV10": 187.0, "LDA": 183.0}, {"member": "MoO₂", "note": "As the cell repeats, its added Al and Ta atoms form endless rows of sites under 4.7 Å apart. Its own record lists a doubt.", "r²SCAN+rVV10": 75.9, "LDA": 68.7}, {"member": "RuO₂", "note": "As the cell repeats, its added Al and Ta atoms form endless rows of sites under 4.7 Å apart. The field switches it in r²SCAN+rVV10 and the LDA. Its own record lists a doubt.", "r²SCAN+rVV10": 186.0, "LDA": 188.0}, {"member": "SnO₂", "note": "As the cell repeats, its added Al and Ta atoms form endless rows of sites under 4.7 Å apart. Its own record lists a doubt.", "r²SCAN+rVV10": 75.0, "LDA": 69.2}], "agreement": {"margin": 5.6, "all methods": {"on_each_member's_sign": {"agree": 4, "disagree": 0}, "on_each_pair's_order": {"agree": 3, "disagree": 0, "too_close_to_tell": 3}}, "LDA against r²SCAN+rVV10": {"on_each_member's_sign": {"agree": 4, "disagree": 0}, "on_each_pair's_order": {"agree": 4, "disagree": 0, "too_close_to_tell": 2}, "mean_difference": -3.75, "mean_absolute_difference_as_percent_of_the_mean_size": 3.6, "mean_absolute_difference_in_changes_between_members_as_percent_of_their_mean_size": 6.6}}}, {"quantity": "the gap, in eV", "methods_and_checks": ["DFT in VASP at 0 K, in small ordered cells, from structures that the learned potential PET-MAD proposed. Each functional has its own relaxations, but for the hybrids and any G₀W₀, which are on the r²SCAN+rVV10 structures. Of the checks against measurements that bear on such cells, HSE06 passed 1 and missed none, as the members' records say. A doped cell is one arrangement in one shape of cell, either of which can decide the sign of a change."], "members": [{"member": "IrO₂", "note": "As the cell repeats, its added Al and Ta atoms form endless rows of sites under 4.7 Å apart. Its own record lists a doubt.", "r²SCAN+rVV10": 2.45, "LDA": 2.08, "HSE06": 3.63, "dielectric-dependent hybrid": 3.4}, {"member": "MoO₂", "note": "As the cell repeats, its added Al and Ta atoms form endless rows of sites under 4.7 Å apart. Its own record lists a doubt.", "r²SCAN+rVV10": 2.53, "LDA": 2.08, "HSE06": 3.7, "dielectric-dependent hybrid": 3.59}, {"member": "RuO₂", "note": "As the cell repeats, its added Al and Ta atoms form endless rows of sites under 4.7 Å apart. Its own record lists a doubt.", "r²SCAN+rVV10": 2.44, "LDA": 2.04, "HSE06": 3.64, "dielectric-dependent hybrid": 3.41}, {"member": "SnO₂", "note": "As the cell repeats, its added Al and Ta atoms form endless rows of sites under 4.7 Å apart. Its own record lists a doubt.", "r²SCAN+rVV10": 2.42, "LDA": 2.07, "HSE06": 3.59, "dielectric-dependent hybrid": 3.46}], "agreement": {"margin": 0.02, "all methods": {"on_each_member's_sign": {"agree": 4, "disagree": 0}, "on_each_pair's_order": {"agree": 1, "disagree": 2, "too_close_to_tell": 3}}, "LDA against r²SCAN+rVV10": {"on_each_member's_sign": {"agree": 4, "disagree": 0}, "on_each_pair's_order": {"agree": 1, "disagree": 0, "too_close_to_tell": 5}, "mean_difference": -0.392, "mean_absolute_difference_as_percent_of_the_mean_size": 16.0, "mean_absolute_difference_in_changes_between_members_as_percent_of_their_mean_size": 97.1}, "HSE06 against r²SCAN+rVV10": {"on_each_member's_sign": {"agree": 4, "disagree": 0}, "on_each_pair's_order": {"agree": 4, "disagree": 0, "too_close_to_tell": 2}, "mean_difference": 1.18, "mean_absolute_difference_as_percent_of_the_mean_size": 48.0, "mean_absolute_difference_in_changes_between_members_as_percent_of_their_mean_size": 29.4}, "dielectric-dependent hybrid against r²SCAN+rVV10": {"on_each_member's_sign": {"agree": 4, "disagree": 0}, "on_each_pair's_order": {"agree": 3, "disagree": 1, "too_close_to_tell": 2}, "mean_difference": 1.0, "mean_absolute_difference_as_percent_of_the_mean_size": 40.9, "mean_absolute_difference_in_changes_between_members_as_percent_of_their_mean_size": 117.6}}}]}